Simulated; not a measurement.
{"material": "β-Al₀.₅In₀.₂₅Ga₁.₂₅O₃/β-In₀.₂₅Ga₁.₇₅O₃ on β-In₀.₂₅Ga₁.₇₅O₃(−201)", "family": "junctions of β-Ga₂O₃'s alloys", "design": {"substrate": "beta-In0.25Ga1.75O3", "face": "-201", "first": "beta-Al0.5In0.25Ga1.25O3", "second": "beta-In0.25Ga1.75O3"}, "junction": "β-Al₀.₅In₀.₂₅Ga₁.₂₅O₃/β-In₀.₂₅Ga₁.₇₅O₃ on β-In₀.₂₅Ga₁.₇₅O₃(−201)", "structure": "β-gallia", "substrate": "β-In₀.₂₅Ga₁.₇₅O₃", "face": "(−201)", "method": {"program": "dft", "version": "0.2.0 for most permittivities and relaxations of superlattices", "settings": "PAW at 520 eV. Each layer is relaxed in r²SCAN as a strained bulk crystal. Its band edges are those of a dielectric-dependent hybrid, which is PBE0 with its share of exact exchange set once to the inverse of the layer's electronic permittivity in r²SCAN. r²SCAN adds the shifts from a finer k-mesh and from spin–orbit coupling. The potentials at the atoms of an r²SCAN superlattice line up the two layers, whose middles are held while the interfaces relax, and the barriers are the mean of its two interfaces'."}, "check_against_measurements": {"summary": "The barrier for electrons was compared with 10 measured junctions of β-(Al,Ga)₂O₃ on β-Ga₂O₃ (Bhuiyan et al., 2020, 2021 and 2023; Wakabayashi et al., 2018), each a valence offset from photoemission plus measured gaps, with up to 52% Al, which was rounded to eighths. Its mean error was 0.07 eV in a value and 0.12 eV in a change between two junctions, but nine of the ten come from one laboratory and are uncertain by 0.15 to 0.2 eV, and four are on (100), which isn't offered here since its calculated value depends by up to 0.2 eV on where the alloy's cell is cut. The barrier for holes, on which the type of alignment rests, failed its check, and the face's effect, alloys with In or more Al, other substrates and the gaps are unchecked.", "properties": {"barrier for electrons": {"bar": "met", "least_change_taken_as_resolved": "0.2 eV"}}, "failed": {"barrier for holes": "an error in a change of 0.133 eV, against a bar of 0.06 and 0.125 for predicting no change"}}, "warnings": "An alloy is one small ordered cell, the interfaces are undoped, and the atoms don't vibrate. Whether a layer could be grown, or would relax its strain, separate or take another structure, is untested.", "definitions": "The barrier for electrons is the second layer's conduction edge less the first's, and that for holes is the first's valence edge less the second's. Of the four methods, the last is the result, and the only one that the check against measurements speaks of. The substrate only sets the lattice in the plane. Strain is positive under tension, against a lattice that in an alloy is interpolated linearly between calculated ones.", "barriers_from_the_first_layer_into_the_second_eV": {"r²SCAN": {"electrons": -0.294, "holes": 0.16}, "HSE06": {"electrons": -0.261, "holes": 0.161}, "dielectric-dependent hybrid": {"electrons": -0.317, "holes": 0.06}, "that hybrid with spin–orbit coupling": {"electrons": -0.317, "holes": 0.06}}, "calculated_alignment": "between straddling and staggered, as one barrier is under 0.1 eV", "layers": [{"material": "β-Al₀.₅In₀.₂₅Ga₁.₂₅O₃", "is_an_ordered_model_of_an_alloy": true, "strains_along_the_cell_vectors_in_the_plane_percent": [0.93, 1.05], "principal_strains_in_the_plane_percent": [0.93, 1.05], "strain_along_the_growth_percent": -0.81, "mean_bonds_A": {"In–O": 2.143, "Al–O": 1.968, "Ga–O": 2.009, "Ga–O in tetrahedra": 1.852}, "electronic_permittivity_r2scan": 3.61, "share_of_exact_exchange": 0.277, "orbitals_of_the_edges_r2scan": {"valence": {"O 2p": 0.984, "Ga 3d": 0.009}, "conduction": {"O 2s": 0.292, "O 2p": 0.062, "In 5s": 0.137, "Al 3s": 0.079, "Ga 4s": 0.418, "Ga 4p": 0.006}}, "gap_eV": {"r²SCAN": 2.917, "HSE06": 4.015, "dielectric-dependent hybrid": 5.013, "that hybrid with spin–orbit coupling": 5.014}, "structure_before_relaxing_A": {"symbols": ["O", "O", "O", "O", "O", "O", "O", "O", "O", "O", "O", "O", "In", "Al", "Ga", "Al", "Ga", "Ga", "Ga", "Ga"], "cell": [[14.995654, 0.0, 0.0], [0.0, 3.086, 0.0], [3.413692, 0.0, 4.663977]], "positions": [[3.335019, 0.0, 1.012083], [10.832846, 1.543, 1.012083], [13.272383, 0.0, 1.026075], [5.774556, 1.543, 1.026075], [8.342473, 0.0, 1.235954], [15.8403, 1.543, 1.235954], [10.066873, 0.0, 3.428023], [2.569046, 1.543, 3.428023], [5.136963, 0.0, 3.637902], [12.634789, 1.543, 3.637902], [15.074326, 0.0, 3.651894], [7.5765, 1.543, 3.651894], [5.119004, 0.0, 0.027984], [12.616831, 1.543, 0.027984], [13.290341, 0.0, 4.635993], [5.792514, 1.543, 4.635993], [14.960316, 0.0, 1.795631], [7.462489, 1.543, 1.795631], [3.449029, 0.0, 2.868346], [10.946856, 1.543, 2.868346]]}, "structure_after_relaxing_A": {"symbols": ["O", "O", "O", "O", "O", "O", "O", "O", "O", "O", "O", "O", "In", "Al", "Ga", "Al", "Ga", "Ga", "Ga", "Ga"], "cell": [[14.995654, 0.0, 0.0], [0.0, 3.086, 0.0], [3.503497, 0.0, 4.653371]], "positions": [[3.156209, -0.0, 1.036378], [10.990201, 1.543, 0.96926], [13.29635, 0.0, 0.954348], [5.870602, 1.543, 1.132831], [8.468059, 0.0, 1.261437], [15.812643, 1.543, 1.205132], [10.315671, 0.0, 3.367048], [2.556726, 1.543, 3.463082], [5.059405, -0.0, 3.728959], [12.798021, 1.543, 3.660022], [15.201119, 0.0, 3.636326], [7.431825, 1.543, 3.614946], [5.080724, 0.0, -0.014327], [12.641064, 1.543, -0.006306], [13.480664, 0.0, 4.641419], [5.729747, 1.543, 4.642484], [14.964322, -0.0, 1.763888], [7.566736, 1.543, 1.754108], [3.404206, -0.0, 2.899526], [11.167214, 1.543, 2.823148]]}}, {"material": "β-In₀.₂₅Ga₁.₇₅O₃", "is_an_ordered_model_of_an_alloy": true, "strains_along_the_cell_vectors_in_the_plane_percent": [0.0, 0.0], "principal_strains_in_the_plane_percent": [-0.0, 0.0], "strain_along_the_growth_percent": 0.03, "mean_bonds_A": {"In–O": 2.142, "Ga–O": 2.011, "Ga–O in tetrahedra": 1.848}, "electronic_permittivity_r2scan": 3.82, "share_of_exact_exchange": 0.262, "orbitals_of_the_edges_r2scan": {"valence": {"O 2p": 0.982, "Ga 4p": 0.007, "Ga 3d": 0.006}, "conduction": {"O 2s": 0.308, "O 2p": 0.014, "In 5s": 0.106, "Ga 4s": 0.559, "Ga 4p": 0.011}}, "gap_eV": {"r²SCAN": 2.783, "HSE06": 3.915, "dielectric-dependent hybrid": 4.756, "that hybrid with spin–orbit coupling": 4.757}, "structure_before_relaxing_A": {"symbols": ["O", "O", "O", "O", "O", "O", "O", "O", "O", "O", "O", "O", "In", "Ga", "Ga", "Ga", "Ga", "Ga", "Ga", "Ga"], "cell": [[14.995654, 0.0, 0.0], [0.0, 3.086, 0.0], [3.46135, 0.0, 4.729733]], "positions": [[3.345361, 0.0, 1.026352], [10.843188, 1.543, 1.026352], [13.282868, 0.0, 1.040541], [5.785041, 1.543, 1.040541], [8.355102, 0.0, 1.253379], [15.852929, 1.543, 1.253379], [10.101902, 0.0, 3.476354], [2.604075, 1.543, 3.476354], [5.174136, 0.0, 3.689192], [12.671963, 1.543, 3.689192], [15.111643, 0.0, 3.703381], [7.613816, 1.543, 3.703381], [5.11929, 0.0, 0.028378], [12.617117, 1.543, 0.028378], [13.337713, 0.0, 4.701355], [5.839886, 1.543, 4.701355], [14.978665, 0.0, 1.820947], [7.480838, 1.543, 1.820947], [3.478339, 0.0, 2.908786], [10.976166, 1.543, 2.908786]]}, "structure_after_relaxing_A": {"symbols": ["O", "O", "O", "O", "O", "O", "O", "O", "O", "O", "O", "O", "In", "Ga", "Ga", "Ga", "Ga", "Ga", "Ga", "Ga"], "cell": [[14.995654, 0.0, 0.0], [0.0, 3.086, 0.0], [3.481851, 0.0, 4.731256]], "positions": [[3.206685, -0.0, 1.059394], [10.903146, 1.543, 0.997963], [13.280183, -0.0, 1.02944], [5.880425, 1.543, 1.167697], [8.443379, 0.0, 1.260191], [15.778235, 1.543, 1.264427], [10.295207, 0.0, 3.406928], [2.577216, 1.543, 3.489884], [5.056504, -0.0, 3.746156], [12.752542, 1.543, 3.714278], [15.132689, -0.0, 3.696684], [7.507068, 1.543, 3.657412], [5.129507, -0.0, -0.009239], [12.626587, 1.543, 0.000212], [13.410438, 0.0, 4.715072], [5.731563, 1.543, 4.720733], [14.944267, -0.0, 1.82943], [7.576245, 1.543, 1.7968], [3.408294, -0.0, 2.919248], [11.134867, 1.543, 2.84985]]}}], "superlattice": {"thicknesses_A": {"β-Al₀.₅In₀.₂₅Ga₁.₂₅O₃": 14.0, "β-In₀.₂₅Ga₁.₇₅O₃": 14.2}, "atoms_held": [1, 4, 7, 10, 13, 16, 19, 22, 25, 28, 31, 34, 37, 40, 43, 46, 49, 52, 55, 58, 61, 64, 67, 70, 73, 76, 79, 82, 85, 88, 91, 94, 97, 100, 103, 106, 109, 112, 115, 118], "structure_before_relaxing_A": {"symbols": ["O", "O", "O", "O", "O", "O", "O", "O", "O", "O", "O", "O", "O", "O", "O", "O", "O", "O", "O", "O", "O", "O", "O", "O", "O", "O", "O", "O", "O", "O", "O", "O", "O", "O", "O", "O", "In", "In", "In", "Al", "Al", "Al", "Ga", "Ga", "Ga", "Al", "Al", "Al", "Ga", "Ga", "Ga", "Ga", "Ga", "Ga", "Ga", "Ga", "Ga", "Ga", "Ga", "Ga", "O", "O", "O", "O", "O", "O", "O", "O", "O", "O", "O", "O", "O", "O", "O", "O", "O", "O", "O", "O", "O", "O", "O", "O", "O", "O", "O", "O", "O", "O", "O", "O", "O", "O", "O", "O", "In", "In", "In", "Ga", "Ga", "Ga", "Ga", "Ga", "Ga", "Ga", "Ga", "Ga", "Ga", "Ga", "Ga", "Ga", "Ga", "Ga", "Ga", "Ga", "Ga", "Ga", "Ga", "Ga"], "cell": [[14.995654, 0.0, 0.0], [0.0, 3.086, 0.0], [5.96039, 0.0, 28.153881]], "positions": [[3.156209, 0.0, 1.036378], [6.659706, 0.0, 5.689749], [10.163203, 0.0, 10.34312], [10.990201, 1.543, 0.96926], [14.493698, 1.543, 5.622631], [3.001541, 1.543, 10.276002], [13.29635, 0.0, 0.954348], [1.804193, 0.0, 5.607719], [5.30769, 0.0, 10.26109], [5.870602, 1.543, 1.132831], [9.374099, 1.543, 5.786202], [12.877596, 1.543, 10.439573], [8.468059, 0.0, 1.261437], [11.971556, 0.0, 5.914808], [15.475053, 0.0, 10.568179], [0.816989, 1.543, 1.205132], [4.320486, 1.543, 5.858503], [7.823983, 1.543, 10.511874], [10.315671, 0.0, 3.367048], [13.819168, 0.0, 8.020419], [17.322665, 0.0, 12.67379], [2.556726, 1.543, 3.463082], [6.060223, 1.543, 8.116453], [9.56372, 1.543, 12.769824], [5.059405, 0.0, 3.728959], [8.562902, 0.0, 8.38233], [12.066399, 0.0, 13.035701], [12.798021, 1.543, 3.660022], [16.301518, 1.543, 8.313393], [4.809361, 1.543, 12.966764], [15.201119, 0.0, 3.636326], [3.708962, 0.0, 8.289697], [7.212459, 0.0, 12.943068], [7.431825, 1.543, 3.614946], [10.935322, 1.543, 8.268317], [14.438819, 1.543, 12.921688], [11.041114, 0.0, 28.139554], [8.584221, 0.0, 4.639044], [12.087718, 0.0, 9.292415], [18.601454, 1.543, 28.147575], [1.148907, 1.543, 4.647065], [4.652404, 1.543, 9.300436], [13.480664, 0.0, 4.641419], [1.988507, 0.0, 9.29479], [5.492004, 0.0, 13.948161], [5.729747, 1.543, 4.642484], [9.233244, 1.543, 9.295855], [12.736741, 1.543, 13.949226], [14.964322, 0.0, 1.763888], [3.472165, 0.0, 6.417259], [6.975662, 0.0, 11.07063], [7.566736, 1.543, 1.754108], [11.070233, 1.543, 6.407479], [14.57373, 1.543, 11.06085], [3.404206, 0.0, 2.899526], [6.907703, 0.0, 7.552897], [10.4112, 0.0, 12.206268], [11.167214, 1.543, 2.823148], [14.670711, 1.543, 7.476519], [3.178554, 1.543, 12.12989], [13.717176, 0.0, 15.019507], [17.199027, 0.0, 19.750763], [5.685224, 0.0, 24.482019], [6.417983, 1.543, 14.958076], [9.899834, 1.543, 19.689332], [13.381685, 1.543, 24.420588], [8.79502, 0.0, 14.989553], [12.276871, 0.0, 19.720809], [15.758722, 0.0, 24.452065], [16.390916, 1.543, 15.12781], [4.877113, 1.543, 19.859066], [8.358964, 1.543, 24.590322], [3.958216, 0.0, 15.220304], [7.440067, 0.0, 19.95156], [10.921918, 0.0, 24.682816], [11.293072, 1.543, 15.22454], [14.774923, 1.543, 19.955796], [18.256774, 1.543, 24.687052], [5.810044, 0.0, 17.367041], [9.291895, 0.0, 22.098297], [12.773746, 0.0, 26.829553], [13.087707, 1.543, 17.449997], [16.569558, 1.543, 22.181253], [20.051409, 1.543, 26.912509], [15.566995, 0.0, 17.706269], [19.048846, 0.0, 22.437525], [7.535043, 0.0, 27.168781], [8.267379, 1.543, 17.674391], [11.74923, 1.543, 22.405647], [15.231081, 1.543, 27.136903], [10.647526, 0.0, 17.656797], [14.129377, 0.0, 22.388053], [17.611228, 0.0, 27.119309], [18.017559, 1.543, 17.617525], [6.503756, 1.543, 22.348781], [9.985607, 1.543, 27.080037], [15.639998, 0.0, 13.950874], [4.126195, 0.0, 18.68213], [7.608046, 0.0, 23.413386], [8.141424, 1.543, 13.960325], [11.623275, 1.543, 18.691581], [15.105126, 1.543, 23.422837], [8.925275, 0.0, 18.675185], [12.407126, 0.0, 23.406441], [15.888977, 0.0, 28.137697], [16.242054, 1.543, 18.680846], [19.723905, 1.543, 23.412102], [8.210102, 1.543, 28.143358], [10.459104, 0.0, 15.789543], [13.940955, 0.0, 20.520799], [17.422806, 0.0, 25.252055], [18.086736, 1.543, 15.756913], [6.572933, 1.543, 20.488169], [10.054784, 1.543, 25.219425], [13.918785, 0.0, 16.879361], [17.400636, 0.0, 21.610617], [5.886833, 0.0, 26.341873], [6.649704, 1.543, 16.809963], [10.131555, 1.543, 21.541219], [13.613406, 1.543, 26.272475]]}, "structure_after_relaxing_A": {"symbols": ["O", "O", "O", "O", "O", "O", "O", "O", "O", "O", "O", "O", "O", "O", "O", "O", "O", "O", "O", "O", "O", "O", "O", "O", "O", "O", "O", "O", "O", "O", "O", "O", "O", "O", "O", "O", "In", "In", "In", "Al", "Al", "Al", "Ga", "Ga", "Ga", "Al", "Al", "Al", "Ga", "Ga", "Ga", "Ga", "Ga", "Ga", "Ga", "Ga", "Ga", "Ga", "Ga", "Ga", "O", "O", "O", "O", "O", "O", "O", "O", "O", "O", "O", "O", "O", "O", "O", "O", "O", "O", "O", "O", "O", "O", "O", "O", "O", "O", "O", "O", "O", "O", "O", "O", "O", "O", "O", "O", "In", "In", "In", "Ga", "Ga", "Ga", "Ga", "Ga", "Ga", "Ga", "Ga", "Ga", "Ga", "Ga", "Ga", "Ga", "Ga", "Ga", "Ga", "Ga", "Ga", "Ga", "Ga", "Ga"], "cell": [[14.995654, 0.0, 0.0], [0.0, 3.086, 0.0], [5.96039, 0.0, 28.153881]], "positions": [[3.202966, 0.0, 1.038254], [6.659706, 0.0, 5.689749], [10.170272, 0.0, 10.336375], [10.980432, 1.543, 0.95335], [14.493698, 1.543, 5.622631], [2.997689, 1.543, 10.277615], [13.277313, 0.0, 0.937649], [1.804193, 0.0, 5.607719], [5.305867, 0.0, 10.255664], [5.887226, 1.543, 1.122117], [9.374099, 1.543, 5.786202], [12.873792, 1.543, 10.452409], [8.473952, 0.0, 1.250656], [11.971556, 0.0, 5.914808], [15.46645, 0.0, 10.566799], [0.767516, 1.543, 1.222986], [4.320486, 1.543, 5.858503], [7.826934, 1.543, 10.517074], [10.316198, 0.0, 3.361982], [13.819168, 0.0, 8.020419], [17.302321, 0.0, 12.673639], [2.555429, 1.543, 3.457599], [6.060223, 1.543, 8.116453], [9.617179, 1.543, 12.754088], [5.06376, 0.0, 3.732979], [8.562902, 0.0, 8.38233], [12.087349, 0.0, 13.057789], [12.797087, 1.543, 3.651373], [16.301518, 1.543, 8.313393], [4.78313, 1.543, 12.976135], [15.195604, 0.0, 3.643969], [3.708962, 0.0, 8.289697], [7.165285, 0.0, 12.939893], [7.436524, 1.543, 3.611805], [10.935322, 1.543, 8.268317], [14.449752, 1.543, 12.942313], [11.077824, 0.0, 28.114347], [8.584221, 0.0, 4.639044], [12.093412, 0.0, 9.291346], [18.590971, 1.543, 28.130339], [1.148907, 1.543, 4.647065], [4.649989, 1.543, 9.30064], [13.476806, 0.0, 4.643391], [1.988507, 0.0, 9.29479], [5.454097, 0.0, 13.967476], [5.733028, 1.543, 4.644348], [9.233244, 1.543, 9.295855], [12.747416, 1.543, 13.971901], [14.926711, 0.0, 1.779006], [3.472165, 0.0, 6.417259], [6.970173, 0.0, 11.067336], [7.576926, 1.543, 1.749467], [11.070233, 1.543, 6.407479], [14.57318, 1.543, 11.078846], [3.411667, 0.0, 2.903697], [6.907703, 0.0, 7.552897], [10.452893, 0.0, 12.19263], [11.164254, 1.543, 2.808686], [14.670711, 1.543, 7.476519], [3.161381, 1.543, 12.134553], [13.670979, 0.0, 15.018176], [17.199027, 0.0, 19.750763], [5.677147, 0.0, 24.490068], [6.426663, 1.543, 14.974126], [9.899834, 1.543, 19.689332], [13.384678, 1.543, 24.419153], [8.814733, 0.0, 15.004195], [12.276871, 0.0, 19.720809], [15.759253, 0.0, 24.457811], [16.37566, 1.543, 15.137158], [4.877113, 1.543, 19.859066], [8.361984, 1.543, 24.577669], [3.952808, 0.0, 15.232325], [7.440067, 0.0, 19.95156], [10.929124, 0.0, 24.682884], [11.341097, 1.543, 15.204656], [14.774923, 1.543, 19.955796], [18.252619, 1.543, 24.680698], [5.810687, 0.0, 17.373324], [9.291895, 0.0, 22.098297], [12.792343, 0.0, 26.829129], [13.08939, 1.543, 17.456129], [16.569558, 1.543, 22.181253], [19.996749, 1.543, 26.929489], [15.562906, 0.0, 17.702316], [19.048846, 0.0, 22.437525], [7.511965, 0.0, 27.148286], [8.26907, 1.543, 17.682782], [11.74923, 1.543, 22.405647], [15.254494, 1.543, 27.129144], [10.653952, 0.0, 17.647942], [14.129377, 0.0, 22.388053], [17.655646, 0.0, 27.121625], [18.013179, 1.543, 17.620761], [6.503756, 1.543, 22.348781], [9.974301, 1.543, 27.059346], [15.602573, 0.0, 13.975655], [4.126195, 0.0, 18.68213], [7.601677, 0.0, 23.414113], [8.150016, 1.543, 13.977318], [11.623275, 1.543, 18.691581], [15.10744, 1.543, 23.4224], [8.929528, 0.0, 18.673413], [12.407126, 0.0, 23.406441], [15.925542, 0.0, 28.118692], [16.238873, 1.543, 18.679114], [19.723905, 1.543, 23.412102], [8.199309, 1.543, 28.120584], [10.495858, 0.0, 15.773761], [13.940955, 0.0, 20.520799], [17.427418, 0.0, 25.25473], [18.07691, 1.543, 15.761591], [6.572933, 1.543, 20.488169], [10.054731, 1.543, 25.201107], [13.911393, 0.0, 16.875695], [17.400636, 0.0, 21.610617], [5.84413, 0.0, 26.356498], [6.653051, 1.543, 16.824491], [10.131555, 1.543, 21.541219], [13.629039, 1.543, 26.267764]]}}, "run_times": ["r²SCAN relaxation of a strained layer in the DFT code, 2 runs (20 atoms): 70 to 103 s each on 16 vCPUs (Intel Xeon).", "r²SCAN bands and permittivity of a strained layer in the DFT code, 2 runs (20 atoms): 94 to 95 s each on 16 vCPUs (AMD EPYC, Intel Xeon).", "r²SCAN, HSE06, dielectric-dependent hybrid and spin–orbit levels of a strained layer in the DFT code, 2 runs (20 atoms): 43 to 138 s each on 16 vCPUs (AMD EPYC, Intel Xeon).", "r²SCAN relaxation of the superlattice (120 atoms): 157 s on 16 vCPUs (Intel Xeon)."]}